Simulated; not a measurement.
{"formula": "Ba2Pd3Au", "space_group": "R-3m", "property": "plasma frequency and Fermi velocity", "method": {"name": "r²SCAN", "program": "The DFT code and BoltzTraP2 26.3.1", "known_error": "In our tests on 28 metals, its plasma frequencies missed the measured ones by 13% in the median and were mostly too high, most of all in the magnets Fe and FeSn, at 1.7 and 2.6 times the measured."}, "notes": ["BoltzTraP2 interpolated the bands from 189 irreducible k-points. The sums over the Fermi surface are at 300 K, without spin–orbit coupling. The plasma frequency is Drude's, unscreened. All electrons are taken to have one mean free path λ, which isn't calculated. Correlations that make electrons heavier are left out."], "structure": {"cell": {"a": 5.794, "c": 13.774}, "sites": [["Ba", "6c", 0, 0, 0.3745], ["Pd", "9d", 0.5, 0, 0.5], ["Au", "3a", 0, 0, 0]], "relaxed_in": "r²SCAN", "starting_structure": "a calculated one from the Alexandria database"}, "values": {"plasma_frequency_eV": 3.51, "rms_fermi_velocity_1e5_m_per_s": 4.17, "resistivity_times_mean_free_path_1e-16_ohm_m2": 18.4, "lowest_plasma_frequency_eV": 3.22, "highest_plasma_frequency_eV": 4.04, "resistivity_times_mean_free_path_along_best_axis_1e-16_ohm_m2": 15.6, "resistivity_times_mean_free_path_along_worst_axis_1e-16_ohm_m2": 20.1}, "ground_state": {"method": "r²SCAN", "program": "dft", "energy_above_hull_meV_per_atom": 40, "magnetic_order": "none"}, "notes_on_the_results": {"notes": ["The plasma frequency is 3.22 eV in the ab plane and 4.04 along c, with a root mean square of 3.51. On their own k-mesh, these sums have 0.60 states per eV and atom at the Fermi level.", "The resistivity times λ is 20.1 × 10⁻¹⁶ Ω m² in the ab plane and 15.6 along c, with a harmonic mean of 18.4."]}, "run_times": {"this_property": ["r²SCAN single point with band energies, 2 runs (6 atoms, 7×7×7 k-mesh): 12 s (bands at 65 k-points) and 21 s (bands at 189 k-points) on 4 vCPUs (AMD EPYC).", "r²SCAN single point with band energies (6 atoms, 7×7×7 k-mesh, bands at 320 k-points): 14 s on 16 vCPUs (AMD EPYC).", "BoltzTraP2, band interpolation and Boltzmann transport, 2 runs (6 atoms, 4 bands): 3 s (65 irreducible k-points) and 4 s (189 irreducible k-points) on 4 vCPUs (AMD EPYC).", "Together these used 6.4 vCPU-minutes."]}}